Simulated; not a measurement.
{"formula": "K6SBr2Cl2", "space_group": "C2/m", "property": "electric field gradients and quadrupole couplings", "method": {"name": "r²SCAN+rVV10", "program": "dft", "known_error": "In our tests on 74 crystals, 83 quadrupole couplings of various elements lay typically 10% from the measured ones, and within 25% four times in five, though small ones can be far off."}, "notes": ["The gradients are for atoms at rest. Vzz is the tensor's principal value of largest size. A coupling is the size of eQVzz/h, for the isotope's tabulated quadrupole moment Q (Stone, IAEA, INDC(NDS)-0833, 2021). A site's number counts its element's sites in the structure's order.", "The remaining notes are on the crystal's structure and ground state.", "The gap in r²SCAN+rVV10 is typically 20 to 30% too narrow, by our tests."], "structure": {"cell": {"a": 7.926, "b": 13.602, "c": 7.936, "beta": 110.09}, "sites": [["K", "4i", 0.2299, 0, 0.7723], ["K", "8j", 0.2244, 0.1704, 0.2151], ["S", "2a", 0, 0, 0], ["Br", "4h", 0, 0.1763, 0.5], ["Cl", "4g", 0, 0.3425, 0]], "relaxed_in": "r²SCAN+rVV10", "starting_structure": "a calculated one from the Alexandria database"}, "values": {"sites": {"K1": {"Vzz_1e21_V_per_m2": -0.21, "asymmetry": 0.03, "isotope": "39K", "quadrupole_coupling_size_MHz": 0.303, "highest_NQR_line_MHz": 0.152}, "K2": {"Vzz_1e21_V_per_m2": -2.68, "asymmetry": 0.71, "isotope": "39K", "quadrupole_coupling_size_MHz": 3.91, "highest_NQR_line_MHz": 2.11}, "S": {"Vzz_1e21_V_per_m2": 2.08, "asymmetry": 0.46, "isotope": "33S", "quadrupole_coupling_size_MHz": 3.49, "highest_NQR_line_MHz": 1.8}, "Br": {"Vzz_1e21_V_per_m2": -1.19, "asymmetry": 0.79, "isotope": "79Br", "quadrupole_coupling_size_MHz": 8.9, "highest_NQR_line_MHz": 4.89}, "Cl": {"Vzz_1e21_V_per_m2": 0.76, "asymmetry": 0.13, "Vzz_axis": "at 76° to its shortest bond (to K)", "isotope": "35Cl", "quadrupole_coupling_size_MHz": 1.5, "highest_NQR_line_MHz": 0.751}}}, "ground_state": {"method": "r²SCAN+rVV10", "program": "dft", "energy_above_hull_meV_per_atom": 64, "magnetic_order": "none"}, "notes_on_the_results": {"notes": ["By Löwdin's projections, Cl's p orbital along the axis of Vzz holds 1.94 electrons, and the two across it 1.94 each on average. These counts move charge from anions to cations, so they compare only between sites with like neighbours, and to about 0.03 electron. In our tests an imbalance of under 0.2 electron followed the gradient poorly."]}, "run_times": {"this_property": ["r²SCAN+rVV10 single point with electric field gradients (11 atoms, 96 k-points): 11 s on 16 vCPUs (Intel Xeon).", "r²SCAN+rVV10 single point (11 atoms, 96 k-points): 22 s on 16 vCPUs (Intel Xeon).", "Together these used 8.8 vCPU-minutes."]}}